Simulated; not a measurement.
{"formula": "YScHf", "space_group": "Cmcm", "property": "relaxed structure and formation energy", "method": {"name": "r²SCAN", "program": "dft", "known_error": "On alloys and other crystals with few anions or none in our tests, it missed measured formation enthalpies by 0.05 eV per atom and volumes by 1.5% on average. Its competing phases and elements may have used any of our builds. Put on one zero, their energies agreed within 0.13 meV per atom in nine of ten, but about one magnetic run in fifty ended in another state."}, "notes": ["A learned potential took the relaxation's first steps, and DFT finished it. No distortion of lower symmetry was looked for, except any that an order of spins or orbitals brings, so the crystal may be unstable against one.", "The values with spin–orbit coupling rest on a further run, with no atom moved. All the others leave it out.", "The hull is built from a list of measured and predicted phases of these elements, in the same method. Most of those were relaxed by a learned potential and then loosely by DFT, which in a few left the potential's cell as it was.", "In our tests the cohesive energies of 22 transition metals missed by 0.4 eV per atom on average, and a compound carries its elements' errors in proportion.", "The states at the Fermi level are averaged over about 0.1 eV.", "The formation energy is relative to hcp Y (ferromagnetic in r²SCAN, unlike the real metal; the moments lower that metal by about 40 meV per Y atom), hcp Sc (ferromagnetic in r²SCAN, unlike the real metal; the moments lower that metal by about 40 meV per Sc atom) and hcp Hf.", "Our list of phases has no other structure of this formula, so none was compared."], "structure": {"cell": {"a": 3.27, "b": 19.096, "c": 5.075}, "sites": [["Y", "4c", 0, 0.1999, 0.25], ["Sc", "4c", 0, 0.395, 0.25], ["Hf", "4c", 0, 0.0351, 0.25]], "relaxed_in": "r²SCAN", "before_relaxation": {"source": "a calculated one from the Alexandria database", "space_group": "Cmcm", "cell": {"a": 3.263, "b": 18.986, "c": 5.068}, "sites": [["Y", "4c", 0, 0.2016, 0.25], ["Sc", "4c", 0, 0.3942, 0.25], ["Hf", "4c", 0, 0.0352, 0.25]]}}, "values": {"formation_energy_eV_per_atom": 0.107, "energy_above_hull_meV_per_atom": 109, "cohesive_energy_eV_per_atom": 4.73, "band_gap_eV": 0.0, "states_at_fermi_level_per_eV_per_atom": 1.24, "unenhanced_sommerfeld_coefficient_mJ_per_K2_per_mol_of_atoms": 2.93, "density_g_per_cm3": 6.55, "volume_Å3_per_atom": 26.41, "magnetic_order": "none", "formation_energy_with_spin_orbit_eV_per_atom": 0.107, "band_gap_with_spin_orbit_eV": 0.0, "states_at_fermi_level_with_spin_orbit_per_eV_per_atom": 1.26, "dimensions_of_bonding": 3, "is_polar": false, "nearest_neighbours_Å": {"Hf–Hf": 2.87, "Sc–Hf": 3.14, "Y–Hf": 3.15}, "neighbours": {"Y": "1 Hf at 3.15 Å, 6 Y (2 at 3.27 and 4 at 3.57 Å) and 5 Sc (4 at 3.52 and 1 at 3.73 Å) [cuboctahedron]", "Sc": "6 Hf (2 at 3.14 and 4 at 3.30 Å), 2 Sc at 3.27 Å and 5 Y (4 at 3.52 and 1 at 3.73 Å)", "Hf": "4 Hf (2 at 2.87 and 2 at 3.27 Å), 6 Sc (2 at 3.14 and 4 at 3.30 Å) and 1 Y at 3.15 Å"}, "lowest_mixture_of_other_formulas": [{"formula": "ScHf5", "space_group": "P-62m", "share_of_atoms": 0.4, "formation_energy_eV_per_atom": -0.006, "structure_is_from": "the Materials Project"}, {"formula": "Y", "share_of_atoms": 0.333}, {"formula": "Sc", "share_of_atoms": 0.267}], "energy_above_that_mixture_meV_per_atom": 109}, "notes_on_the_results": {"notes": ["No lower state came from starting with parallel or opposed spins. The first, coarse run had moments, which died in the relaxation."]}, "run_times": {"relaxation_and_ground_state": ["The learned potential PET-MAD, first guess at the structure, which DFT may not use (6 atoms): 11 s on 4 vCPUs (AMD EPYC).", "r²SCAN single point, 13 runs (6 atoms): from 11 s (60 k-points, spin-polarised) to 50 s (288 k-points, spin-polarised, light settings) on 4 vCPUs (AMD EPYC), summing to 6.0 min.", "r²SCAN single point, 4 runs (12 atoms, 144 k-points, spin-polarised, light settings): 17 to 37 s each on 16 vCPUs (AMD EPYC), summing to 1.8 min.", "r²SCAN relaxation, 2 runs (6 atoms, 288 k-points, spin-polarised): 31 s (7 steps) and 38 s (6 steps) on 16 vCPUs.", "r²SCAN single point with band energies (6 atoms, 336 k-points, bands at 239 k-points): 13 s on 16 vCPUs (Intel Xeon).", "r²SCAN single point with density of states (6 atoms, 120 k-points, 960-point k-mesh for the density of states): 15 s on 4 vCPUs (AMD EPYC).", "r²SCAN+SOC single point with density of states (6 atoms, 120 k-points, 960-point k-mesh for the density of states): 19 s on 16 vCPUs (AMD EPYC).", "Together these used 82 vCPU-minutes."]}}